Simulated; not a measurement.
{"material": "amorphous Al₆₃Mg₂₇Hf₅Si₅ oxynitride with 29% N", "family": "amorphous high-κ oxides", "design": {"base": "Al", "second": "Hf", "second_percent": 5, "third": "Si", "third_percent": 5, "fourth": "Mg", "fourth_percent": 27, "nitrogen": 29}, "nominal_atomic_percent": {"Al": 28.18, "Hf": 2.24, "Mg": 12.08, "N": 16.03, "O": 39.24, "Si": 2.24}, "method": "One cell of this glass, which learned potentials quenched from the melt and DFT then relaxed. One cell's values scatter about the glass's. Springs kept the hot anions from pairing. So fast a quench leaves more disorder than a real glass has, and the composition may really crystallise or unmix. VASP then calculated the cells in r²SCAN+rVV10 at one k-point, without spin. A cell counts as relaxed if no force is over 0.15 eV/Å. A learned potential proposes how the ions follow a strain or a field, and directions in which it slides are pinned. That can leave one cell's modulus a fifth too high. The moduli are Voigt's averages, an upper bound. Neighbours are counted within 1.32 times the cation's usual distance to its three nearest anions, and their means are over the cations. The mean bond length averages each kind of bond's median. The formation energy is from the elements' crystals and molecules, whose runs had their own cutoff and k-meshes, with no correction. The electrons' responses are plain r²SCAN's. The spectrum is of independent electrons on a finer mesh, with the empty bands raised by HSE06's shift. Tauc's line is fitted where α is 30,000 to 200,000 per cm, and no gap is given where it ends well below the cells' lowest transitions. The index is at 633 nm, from ε∞ in a finite field, with that spectrum's dispersion.", "check_against_measurements": {"summary": "Against measurements on dense films and bulk glasses of oxides and oxynitrides, this method's mean error, and its root-mean-square error in a change, were: density 1% low and 5% (45 cases); Young's modulus 18% low and 21% (29 cases); index 1% high and 3% (34 cases); dielectric constant κ 3% low and 37% (76 cases); Tauc gap 13% low and 23% (31 cases, and 1 with no value). Over amorphous materials of all sorts, they were 1% high and 2% for 50 bond lengths, and 1% high and 13% for 53 coordination numbers. No formation energy or thermal conductivity was compared.", "properties": {"density": {"bar": "met", "least_change_taken_as_resolved": "12%"}, "Young's modulus": {"bar": "missed, with an error in a change of 21% (23% among films), against a bar of 11% and 64% for predicting no change", "least_change_taken_as_resolved": "26%"}, "refractive index": {"bar": "missed, with an error in a change of 4.1% among films, against a bar of 3.5% and 19% for predicting no change", "least_change_taken_as_resolved": "7%"}, "dielectric constant κ": {"bar": "missed, with an error in a change of 37% (45% among films), against a bar of 15% and 90% for predicting no change", "least_change_taken_as_resolved": "57%"}, "Tauc gap": {"bar": "missed, with an error in a change of 23%, against a bar of 9% and 39% for predicting no change", "least_change_taken_as_resolved": "26%"}, "mean bond length": {"bar": "missed, with an error in a change of 2.7% among films, against a bar of 2% and 22% for predicting no change", "least_change_taken_as_resolved": "4%"}, "mean coordination number": {"bar": "missed, with an error in a change of 13% (15% among films), against a bar of 10% and 69% for predicting no change", "least_change_taken_as_resolved": "17%"}}}, "atoms_in_the_cell": {"Al": 28, "Hf": 2, "Mg": 12, "N": 16, "O": 38, "Si": 2}, "density_g_per_cm3": 3.496, "youngs_modulus_gpa": 158.289, "mean_coordination": 4.386, "mean_bond_length_angstrom": 1.909, "formation_energy_ev_per_atom": -2.57, "static_dielectric_constant": 10.738, "refractive_index": 1.832, "tauc_gap_ev": 4.362, "bulk_modulus_gpa": 122.125, "shear_modulus_gpa": 61.64, "electronic_dielectric_constant": 3.274, "hse06_gap_between_levels_at_gamma_ev": 4.278, "failures": [], "structure_from_the_learned_potential": {"cubic_cell_side_angstrom": 10.294, "positions_angstrom": {"Al": [[1.241, 4.401, 6.244], [2.015, 9.779, 8.805], [7.829, 1.223, 4.176], [7.187, 5.821, 5.947], [9.015, 0.466, 8.18], [4.811, 7.594, 5.496], [9.811, 6.757, 4.994], [3.663, 7.738, 9.529], [1.206, 1.915, 7.135], [8.433, 2.525, 10.122], [10.259, 8.052, 2.213], [7.826, 3.756, 2.244], [3.244, 5.488, 4.61], [4.35, 7.745, 2.453], [0.275, 0.324, 0.476], [10.165, 9.684, 5.707], [6.39, 9.494, 8.908], [7.349, 6.99, 2.89], [6.566, 1.85, 7.429], [7.162, 9.41, 1.769], [2.934, 2.921, 4.134], [5.972, 4.477, 0.425], [3.175, 2.769, 0.76], [3.252, 5.386, 0.496], [4.071, 1.698, 8.155], [2.01, 7.395, 6.703], [0.683, 4.542, 9.385], [6.573, 6.718, 8.45]], "Hf": [[8.712, 5.936, 0.403], [9.527, 7.803, 8.253]], "Mg": [[8.187, 4.232, 7.994], [5.567, 1.441, 0.374], [3.057, 0.174, 5.736], [8.835, 3.889, 4.687], [5.238, 4.893, 3.023], [0.835, 5.429, 2.542], [4.274, 4.934, 7.539], [2.735, 0.017, 1.456], [4.872, 0.509, 3.235], [5.657, 2.786, 5.221], [0.506, 2.849, 1.548], [2.042, 8.661, 3.943]], "N": [[2.591, 5.654, 6.326], [2.573, 0.829, 7.644], [4.432, 4.276, 1.31], [4.479, 6.656, 3.923], [9.211, 4.156, 9.879], [6.856, 1.145, 5.773], [0.672, 7.217, 3.655], [1.226, 0.019, 4.72], [7.799, 9.403, 7.631], [0.036, 9.729, 9.158], [0.172, 7.959, 6.387], [1.543, 2.7, 5.492], [7.102, 5.433, 1.763], [1.787, 4.245, 0.558], [7.994, 6.446, 4.473], [8.032, 2.012, 8.469]], "O": [[5.578, 6.356, 6.674], [5.043, 2.897, 7.19], [5.402, 8.019, 8.897], [3.513, 7.097, 1.035], [2.201, 4.556, 3.574], [1.656, 2.076, 3.008], [3.616, 9.27, 2.909], [8.524, 9.71, 4.969], [7.169, 3.003, 3.677], [9.518, 4.109, 2.551], [6.451, 5.06, 9.125], [5.507, 0.633, 8.324], [3.196, 8.402, 5.724], [4.192, 2.538, 9.633], [2.346, 8.09, 8.272], [10.088, 0.846, 6.844], [3.684, 5.912, 9.146], [9.355, 1.517, 0.922], [3.252, 9.457, 10.056], [8.041, 6.379, 7.404], [1.69, 1.44, 0.409], [4.115, 1.459, 1.696], [0.046, 6.646, 1.146], [6.865, 0.399, 2.917], [7.369, 4.069, 6.171], [7.894, 7.407, 9.621], [0.973, 3.571, 7.878], [9.487, 1.914, 4.216], [6.964, 2.93, 0.808], [10.069, 5.083, 5.627], [6.062, 8.091, 2.231], [0.194, 6.201, 8.838], [5.972, 8.872, 5.533], [8.484, 8.266, 2.132], [6.739, 10.098, 0.229], [0.807, 9.501, 1.726], [4.369, 4.045, 4.57], [4.032, 1.513, 4.637]], "Si": [[7.217, 9.773, 6.019], [0.808, 1.597, 4.338]]}}, "structure_relaxed_by_dft": {"cubic_cell_side_angstrom": 10.288, "positions_angstrom": {"Al": [[1.236, 4.39, 6.244], [2.016, 9.772, 8.805], [7.823, 1.223, 4.168], [7.187, 5.811, 5.952], [9.01, 0.472, 8.17], [4.81, 7.593, 5.49], [9.805, 6.743, 4.99], [3.663, 7.735, 9.523], [1.207, 1.904, 7.128], [8.422, 2.519, 10.121], [10.261, 8.038, 2.215], [7.817, 3.757, 2.247], [3.235, 5.489, 4.599], [4.35, 7.743, 2.446], [0.274, 0.324, 0.48], [10.153, 9.674, 5.694], [6.381, 9.494, 8.9], [7.345, 6.985, 2.886], [6.565, 1.876, 7.415], [7.163, 9.405, 1.764], [2.929, 2.923, 4.133], [5.969, 4.482, 0.432], [3.176, 2.777, 0.77], [3.255, 5.382, 0.49], [4.072, 1.686, 8.154], [2.004, 7.385, 6.699], [0.686, 4.535, 9.384], [6.57, 6.72, 8.447]], "Hf": [[8.699, 5.929, 0.386], [9.528, 7.81, 8.256]], "Mg": [[8.209, 4.231, 7.989], [5.564, 1.452, 0.398], [3.06, 0.169, 5.73], [8.826, 3.88, 4.685], [5.24, 4.891, 3.026], [0.842, 5.413, 2.521], [4.264, 4.935, 7.515], [2.735, 0.026, 1.458], [4.868, 0.509, 3.24], [5.645, 2.778, 5.214], [0.502, 2.841, 1.54], [2.045, 8.651, 3.94]], "N": [[2.582, 5.649, 6.317], [2.573, 0.819, 7.635], [4.43, 4.273, 1.316], [4.477, 6.657, 3.917], [9.216, 4.14, 9.883], [6.855, 1.152, 5.766], [0.686, 7.2, 3.656], [1.228, 0.015, 4.713], [7.797, 9.4, 7.625], [0.037, 9.732, 9.15], [0.165, 7.952, 6.382], [1.538, 2.695, 5.488], [7.097, 5.432, 1.763], [1.791, 4.239, 0.563], [7.989, 6.436, 4.472], [8.032, 2.021, 8.46]], "O": [[5.575, 6.357, 6.671], [5.028, 2.904, 7.187], [5.398, 8.015, 8.892], [3.514, 7.095, 1.026], [2.194, 4.55, 3.575], [1.655, 2.077, 3.002], [3.615, 9.266, 2.907], [8.514, 9.706, 4.96], [7.159, 3.007, 3.682], [9.512, 4.1, 2.551], [6.478, 5.069, 9.14], [5.511, 0.63, 8.287], [3.193, 8.391, 5.725], [4.191, 2.516, 9.637], [2.338, 8.081, 8.27], [10.08, 0.841, 6.833], [3.691, 5.906, 9.134], [9.34, 1.507, 0.924], [3.255, 9.454, 10.053], [8.041, 6.379, 7.407], [1.684, 1.44, 0.417], [4.112, 1.462, 1.711], [0.03, 6.637, 1.145], [6.861, 0.404, 2.906], [7.361, 4.056, 6.182], [7.888, 7.427, 9.617], [0.977, 3.557, 7.88], [9.478, 1.91, 4.208], [6.961, 2.935, 0.807], [10.052, 5.071, 5.641], [6.06, 8.086, 2.216], [0.181, 6.192, 8.847], [5.962, 8.877, 5.528], [8.485, 8.263, 2.137], [6.728, 10.101, 0.227], [0.811, 9.488, 1.719], [4.362, 4.048, 4.571], [4.026, 1.517, 4.635]], "Si": [[7.211, 9.777, 6.016], [0.807, 1.593, 4.332]]}}, "run_times": ["melt and quench on the learned potential PET-MAD-S 1.6 (with VASP's single points, to correct its pressure), 6 runs (96 to 101 atoms): 5,374 to 10,813 s each on 4 vCPUs (AMD EPYC).", "r²SCAN+rVV10 relaxation in VASP, 6 runs (96 to 101 atoms): 194 to 459 s each on 16 vCPUs (AMD EPYC, Intel Xeon).", "r²SCAN response to a field in VASP, 4 runs (98 to 101 atoms): 695 to 4,476 s each on 16 vCPUs (AMD EPYC).", "r²SCAN+rVV10 force constants in VASP, 4 runs (98 to 101 atoms): 420 to 721 s each on 16 vCPUs (AMD EPYC).", "r²SCAN+rVV10 elastic constants in VASP, 5 runs (96 to 101 atoms): 513 to 756 s each on 16 vCPUs (AMD EPYC, Intel Xeon).", "HSE06 levels in VASP, 4 runs (98 to 101 atoms): 77 to 143 s each on 16 vCPUs (AMD EPYC, Intel Xeon).", "r²SCAN optical spectrum in VASP, 4 runs (98 to 101 atoms): 317 to 679 s each on 16 vCPUs (AMD EPYC).", "r²SCAN+rVV10 elastic constants in VASP, with no result: 838 s on 16 vCPUs (AMD EPYC)."]}